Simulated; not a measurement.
{"formula": "Ra2NpS4", "space_group": "Pbam", "property": "relaxed structure and formation energy", "method": {"name": "r²SCAN+rVV10", "program": "dft", "known_error": "On compounds of Pa to Cm in our tests, with or without rVV10, it missed over 50 measured formation enthalpies by 0.07 to 0.08 eV per atom and 147 volumes by 2.2% on average."}, "notes": ["DFT took every step of the relaxation. No distortion of lower symmetry was looked for, except any that an order of spins or orbitals brings, so the crystal may be unstable against one.", "The values with spin–orbit coupling rest on a further run, with no atom moved and the spins started along c. All the others leave it out. With Pa to Cm we haven't tested the coupling's effect on the formation energy against measurement, and it can differ much between functionals and between programs.", "The hull is built from a list of measured and predicted phases of these elements, in the same method. Most of those were relaxed by a learned potential and then loosely by DFT, which in a few left the potential's cell as it was.", "In our tests the cohesive energies of Th to Cm missed by up to 1 eV per atom.", "A label such as S1 counts that element's sites, in the structure's order.", "The formation energy is relative to bcc Ra, α-Np and orthorhombic S₈.", "Our list of phases has no other structure of this formula, so none was compared.", "Nearly all the compounds of Ra from which the hull is built are copies of like elements' compounds, so a missing competing phase is likelier than usual.", "A partly filled 5f shell has several states in r²SCAN, and a calculation can end in one that is up to 0.1 eV per atom above the lowest, with another gap and another ranking of the magnetic orders.", "The moments on neptunium are the spins alone, without the orbital moment, which opposes the spin and is usually as large or larger. The real moments on neptunium, and their order, may be quite different, or they may vanish.", "Radium and neptunium have no stable isotopes, so this crystal is radioactive.", "r²SCAN+rVV10 can choose the wrong magnetic order, or give one to a crystal that really has none."], "caution": "Some of these results are doubtful; see the notes after them.", "values": {"formation_energy_eV_per_atom": -2.124, "energy_above_hull_meV_per_atom": 48, "cohesive_energy_eV_per_atom": 5.06, "band_gap_eV": 1.01, "gap_is_direct": true, "least_direct_gap_eV": 1.01, "density_g_per_cm3": 6.27, "volume_Å3_per_atom": 30.93, "magnetic_order": "ferromagnetic", "kind_of_order_is_decided_in_this_method": false, "net_moment_μB_per_formula_unit": 3.0, "formation_energy_with_spin_orbit_eV_per_atom": -2.14, "band_gap_with_spin_orbit_eV": 1.13, "dimensions_of_bonding": 3, "is_polar": false, "nearest_neighbours_Å": {"Np–S": 2.64, "Ra–S": 3.17}, "neighbours": {"Ra": "7 S at 3.17 to 3.58 Å", "Np": "6 S (2 at 2.64 and 4 at 2.80 Å) [NpS₆ octahedron, angles 79 to 101°]", "S1": "2 Np at 2.80 Å (101° apart) and 3 Ra (1 at 3.32, 1 at 3.35 and 1 at 3.58 Å)", "S2": "1 Np at 2.64 Å and 4 Ra (2 at 3.17 and 2 at 3.18 Å)"}, "lowest_mixture_of_other_formulas": [{"formula": "RaNpS3", "space_group": "Pnma", "share_of_atoms": 0.714, "formation_energy_eV_per_atom": -2.126, "structure_is_by_analogy": true}, {"formula": "RaS", "space_group": "Fm-3m", "share_of_atoms": 0.286, "formation_energy_eV_per_atom": -2.289, "structure_is_by_analogy": true}], "energy_above_that_mixture_meV_per_atom": 48}, "structure": {"cell": {"a": 7.937, "b": 12.588, "c": 4.334}, "sites": [["Ra", "4g", 0.0745, 0.3216, 0], ["Np", "2b", 0, 0, 0.5], ["S", "4g", 0.2089, 0.0503, 0], ["S", "4h", 0.135, 0.8084, 0.5]], "relaxed_in": "r²SCAN+rVV10", "before_relaxation": {"source": "a guess, made by putting other elements into a known structure and scaling its cell", "space_group": "Pbam", "cell": {"a": 8.093, "b": 13.235, "c": 4.578}, "sites": [["Ra", "4g", 0.0788, 0.3185, 0], ["Np", "2b", 0, 0, 0.5], ["S", "4g", 0.2203, 0.0479, 0], ["S", "4h", 0.1349, 0.8011, 0.5]]}}, "notes_on_the_results": {"notes": ["Through its 7 S, Ra shares faces with 2 Ra, edges with 3 Ra and 4 Np, and corners with 6 Ra and 2 Np. Through its 6 S, Np shares edges with 8 Ra and 2 Np, and corners with 4 Ra.", "The magnetic order is undecided, since the lowest states are too close to rank with confidence.", "The gap depends on the order: in r²SCAN+rVV10 and on the same k-points, another state, with opposed spins and no net moment, has a gap that is 0.10 eV wider.", "The band gap is direct, at the zone-boundary point k = (0, 0, 0.5). Both edges of the gap belong to the majority spin. r²SCAN puts the filled 5f levels of neptunium too high and the empty ones too low, so the real gap may be much wider than r²SCAN's. Here k is in the reciprocal axes of the conventional cell."]}, "run_times": {"relaxation_and_ground_state": ["r²SCAN+rVV10 single point, 8 runs: from 43 s (14 atoms, 16 k-points, light settings) to 7.2 min (28 atoms, 8 k-points, spin-polarised, light settings) on 4 vCPUs (Intel Xeon), summing to 29 min.", "r²SCAN+rVV10 single point, 6 runs (spin-polarised): from 57 s (14 atoms, 96 k-points) to 3.6 min (28 atoms, 48 k-points) on 16 vCPUs (Intel Xeon), summing to 11 min.", "r²SCAN+rVV10 relaxation (14 atoms, 40 k-points, spin-polarised, 11 steps): 5.5 min on 16 vCPUs (Intel Xeon).", "r²SCAN+rVV10 single point with band energies, 4 runs (14 atoms, spin-polarised): from 53 s (16 k-points, bands at 17 k-points) to 1.8 min (96 k-points, bands at 7 k-points) on 16 vCPUs (Intel Xeon), summing to 5.5 min.", "r²SCAN+rVV10+SOC single point with band energies, 2 runs (14 atoms, 16 k-points): 3.8 min (bands at 17 k-points) and 19 min (with a search for the band edges over many further k-points) on 16 vCPUs (Intel Xeon).", "Together these used 14 vCPU-hours."]}}